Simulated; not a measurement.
{"formula": "Y2(SO4)3", "space_group": "C2/c", "property": "electric field gradients and quadrupole couplings", "method": {"name": "r²SCAN", "program": "dft", "known_error": "In our tests on 74 crystals, 83 quadrupole couplings of various elements lay typically 10% from the measured ones, and within 25% four times in five, though small ones can be far off."}, "notes": ["The gradients are for atoms at rest. Vzz is the tensor's principal value of largest size. A coupling is the size of eQVzz/h, for the isotope's tabulated quadrupole moment Q (Stone, IAEA, INDC(NDS)-0833, 2021). A site's number counts its element's sites in the structure's order.", "The remaining notes are on the crystal's structure and ground state.", "The gap in r²SCAN is typically 20 to 30% too narrow, by our tests."], "caution": "Some of these results are doubtful; see the notes after them.", "structure": {"cell": {"a": 21.26, "b": 6.555, "c": 6.863, "beta": 110.02}, "sites": [["Y", "8f", 0.1338, 0.153, 0.1144], ["S", "4e", 0, 0.1592, 0.25], ["S", "8f", 0.1814, 0.3107, 0.6666], ["O", "8f", 0.0376, 0.2866, 0.1516], ["O", "8f", 0.0488, 0.0257, 0.4016], ["O", "8f", 0.1458, 0.4964, 0.1062], ["O", "8f", 0.149, 0.1821, 0.7872], ["O", "8f", 0.1751, 0.1855, 0.481], ["O", "8f", 0.2488, 0.1547, 0.2079]], "relaxed_in": "r²SCAN", "starting_structure": "a guess, made by putting other elements into another crystal's structure, and relaxing or resizing it with learned potentials"}, "values": {"sites": {"Y": {"Vzz_1e21_V_per_m2": -6.37, "asymmetry": 0.87}, "S1": {"Vzz_1e21_V_per_m2": -2.18, "asymmetry": 0.37, "isotope": "33S", "quadrupole_coupling_size_MHz": 3.66, "highest_NQR_line_MHz": 1.87}, "S2": {"Vzz_1e21_V_per_m2": 1.32, "asymmetry": 0.81, "isotope": "33S", "quadrupole_coupling_size_MHz": 2.21, "highest_NQR_line_MHz": 1.22}, "O1": {"Vzz_1e21_V_per_m2": 13.4, "asymmetry": 0.11, "Vzz_axis": "towards a neighbouring S", "isotope": "17O", "quadrupole_coupling_size_MHz": 8.29, "highest_NQR_line_MHz": 2.48}, "O2": {"Vzz_1e21_V_per_m2": 14.2, "asymmetry": 0.16, "Vzz_axis": "towards a neighbouring S", "isotope": "17O", "quadrupole_coupling_size_MHz": 8.79, "highest_NQR_line_MHz": 2.62}, "O3": {"Vzz_1e21_V_per_m2": 13.8, "asymmetry": 0.08, "Vzz_axis": "towards a neighbouring S", "isotope": "17O", "quadrupole_coupling_size_MHz": 8.51, "highest_NQR_line_MHz": 2.55}, "O4": {"Vzz_1e21_V_per_m2": 14.0, "asymmetry": 0.27, "Vzz_axis": "towards a neighbouring S", "isotope": "17O", "quadrupole_coupling_size_MHz": 8.69, "highest_NQR_line_MHz": 2.57}, "O5": {"Vzz_1e21_V_per_m2": 13.9, "asymmetry": 0.23, "Vzz_axis": "towards a neighbouring S", "isotope": "17O", "quadrupole_coupling_size_MHz": 8.61, "highest_NQR_line_MHz": 2.56}, "O6": {"Vzz_1e21_V_per_m2": 13.8, "asymmetry": 0.05, "Vzz_axis": "towards a neighbouring S", "isotope": "17O", "quadrupole_coupling_size_MHz": 8.57, "highest_NQR_line_MHz": 2.57}}}, "ground_state": {"method": "r²SCAN", "program": "dft", "energy_above_hull_meV_per_atom": 0, "magnetic_order": "none"}, "notes_on_the_results": {"notes": ["By Löwdin's projections, O2's p orbital along the axis of Vzz holds 1.45 electrons, and the two across it 1.79 each on average; O4's p orbital along the axis of Vzz holds 1.44 electrons, and the two across it 1.78 each on average; O5's p orbital along the axis of Vzz holds 1.45 electrons, and the two across it 1.78 each on average. These counts move charge from anions to cations, so they compare only between sites with like neighbours, and to about 0.03 electron. In our tests such counts followed large changes of a gradient, but not always those of about 10%.", "Where the asymmetry is near 1, Vzz's sign and axis say little."]}, "run_times": {"this_property": ["r²SCAN single point with electric field gradients (34 atoms, 96 k-points): 19 s on 16 vCPUs (Intel Xeon).", "r²SCAN single point (34 atoms, 96 k-points): 27 s on 16 vCPUs (Intel Xeon).", "Together these used 12 vCPU-minutes."]}}